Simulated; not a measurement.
{"material": "amorphous Al₃₅Sn₃₁In₂₀Ga₁₄ oxide", "nominal_atomic_percent": {"Al": 13.18, "Ga": 5.27, "In": 7.53, "O": 62.34, "Sn": 11.68}, "how_its_cells_were_made": "The learned potential PET-MAD-S 1.6 cooled 6 melts of about 100 atoms (starting temperature 3300 to 3600 K) at 73 to 80 K/ps, with its pressure corrected to DFT's, to 45% of their starting temperature, and then to 300 K in a few ps. VASP, in r²SCAN+rVV10 without spin, then relaxed each glass's atoms and volume at 0 K. Springs kept the hot anions from pairing. So fast a quench leaves more disorder than a real glass has, and the composition may really crystallise or unmix.", "cell": "Number 5 of 6. One cell's values scatter about the glass's.", "atoms_in_the_cell": {"Al": 13, "Ga": 5, "In": 8, "O": 63, "Sn": 12}, "structure": {"method": "A learned potential's quench, last relaxed in r²SCAN+rVV10 by our DFT code.", "cubic_cell_side_angstrom": 10.743, "positions_angstrom": {"Al": [[0.74, 9.67, 7.82], [7.9, 2.63, 8.41], [8.93, 8.71, 1.9], [7.86, 3.94, 5.93], [7.47, 5.96, 7.74], [4.63, 1.44, 1.13], [8.56, 0.01, 7.84], [4.99, 7.92, 4.48], [0.14, 5.09, 4.71], [6.8, 8.96, 6.57], [7.81, 8.15, 9.67], [1.51, 1.01, 1.53], [1.38, 5.95, 1.97]], "Ga": [[5.91, 3.22, 3.41], [2.96, 4.82, 4.1], [5.83, 0.03, 8.76], [10.42, 4.56, 7.59], [10.48, 10.54, 3.46]], "In": [[3.11, 0.53, 9.5], [3.35, 0.32, 3.72], [4.52, 7.42, 9.37], [4.54, 3.57, 9.13], [1.52, 2.15, 6.11], [9.78, 6.22, 10.73], [8.31, 5.42, 3.04], [6.71, 4.06, 0.48]], "O": [[5.09, 10.66, 2.47], [8.18, 6.49, 9.31], [5.7, 10.49, 6.69], [8.63, 4.42, 1.04], [1.61, 3.76, 4.81], [7.41, 0.94, 8.87], [3.2, 6.47, 7.94], [9.55, 8.94, 3.76], [0.87, 3.15, 7.85], [6.62, 8.88, 4.66], [1.57, 0.58, 7.98], [9.35, 6.24, 4.72], [5.84, 1.43, 4.4], [0.01, 1.88, 2.3], [10.5, 8.31, 7.05], [5.96, 2.47, 1.7], [7.66, 3.55, 4.12], [4.2, 9.51, 8.65], [0.1, 1.08, 4.96], [7.36, 9.56, 1.97], [8.53, 4.44, 7.66], [0.83, 7.36, 1.07], [10.16, 9.99, 1.58], [5.76, 6.12, 8.3], [10.11, 4.21, 3.18], [8.65, 0.81, 3.51], [0.61, 5.68, 6.39], [3.77, 2.28, 10.51], [6.6, 3.46, 9.31], [4.45, 3.55, 4.48], [9.27, 1.68, 7.5], [3.06, 5.22, 2.2], [6.33, 7.99, 10.58], [9.72, 3.74, 5.65], [10.09, 10.39, 8.79], [8.75, 6.97, 1.81], [0.57, 4.88, 0.81], [1.51, 10.55, 2.96], [4.08, 6.26, 4.78], [1.3, 8.55, 9.15], [5.14, 0.05, 10.69], [3.32, 1.01, 5.75], [6.95, 2.61, 6.71], [4.61, 1.48, 8.17], [7.21, 9.28, 8.44], [9.28, 8.46, 10.62], [6.19, 5.04, 2.42], [1.3, 6.03, 3.72], [3.12, 1.61, 2.09], [2.0, 10.43, 0.32], [9.33, 2.81, 9.83], [6.68, 5.25, 6.1], [5.28, 7.69, 2.73], [2.04, 8.94, 6.75], [8.39, 9.92, 6.25], [0.16, 5.83, 8.92], [0.9, 1.94, 10.72], [7.8, 7.44, 6.75], [4.91, 5.17, 10.64], [3.88, 7.81, 0.58], [4.17, 3.87, 7.1], [3.84, 9.26, 4.6], [5.15, 7.93, 6.4]], "Sn": [[4.66, 6.16, 1.6], [9.24, 8.07, 5.53], [1.28, 7.02, 7.71], [0.54, 9.07, 0.18], [5.47, 9.14, 1.2], [3.86, 9.62, 6.59], [6.9, 10.61, 3.68], [10.27, 3.23, 0.89], [10.73, 1.66, 8.91], [4.76, 5.77, 6.61], [5.07, 2.11, 6.22], [9.65, 2.47, 4.06]]}}, "density": {"method": "The volume that VASP's r²SCAN+rVV10 gave after the learned potential's quench.", "known_error": "It was 4% from the measured density (root mean square) in 45 oxide glasses and dense films.", "g_per_cm3": 5.42}, "thermal_conductivity": {"method": "Calculated by the harmonic theory of Allen and Feldman, in r²SCAN+rVV10 without spin, by our plane-wave PAW DFT code. That relaxed the cell's atoms again at its volume, to 0.003 eV/Å, and found its force constants by perturbation theory, at 500 eV and Γ. They were interpolated to 4×4×4 wavevectors, with the long-ranged forces of the Born charges. A mode's diffusivity sums its couplings to the others by the heat flux, and we gave that sum's delta function a Gaussian's standard deviation of 1.2 meV, which is four spacings of the lower half of the modes. The modes have Bose–Einstein statistics, and the structure is frozen at every temperature. Anharmonicity, the long free paths of sound waves, any electrons' heat and a film's interfaces are left out.", "known_error": "It usually reads low, and it failed its check on films. For about 55 bulk oxide glasses at room temperature, it gave a median 0.8 of the measured value, and 0.65 to 1.1 for eight in ten. About a quarter of those were measured as diffusivities, which we multiplied by our own heat capacities. For 19 oxide and nitride films the median was 0.8 too, but that range was 0.5 to 1.6, and it predicted the changes between one laboratory's films no better than assuming none. In–Zn and In–Ga–Zn oxides read 0.45 to 0.75, and no oxide of Hf or Zr could be checked. Other temperatures are nearly unchecked, and the cold values can be much lower still, as Si₃N₄'s was at 100 K.", "at_300_k_w_per_m_k": 0.792, "along_x_y_and_z_at_300_k_w_per_m_k": [0.713, 0.835, 0.829], "by_temperature_w_per_m_k": {"100 K": 0.379, "150 K": 0.531, "200 K": 0.646, "250 K": 0.731, "300 K": 0.792, "400 K": 0.87, "500 K": 0.913, "600 K": 0.939}}, "dielectric_response": {"method": "Perturbation theory in r²SCAN+rVV10 by our DFT code, on a shifted 2×2×2 mesh, with the ions' part from the harmonic modes at Γ. One soft mode can dominate that part in a cell.", "known_error": "These weren't themselves checked against measurements. In 356 oxide cells both constants were a median 2% above those of a method in VASP, whose static constant erred by about 25% against measured oxides. That one was 1.6 to 1.8 times too high for five of nine films with much La or Zr, and only 0.4 to 0.6 of the four highest measured constants, those of Nb₂O₅, SrTa₂O₆, LaLuO₃ and a bismuth borate.", "electronic_dielectric_constant": 3.67, "static_dielectric_constant": 11.7, "mean_born_charges_e": {"Al": 2.9, "Ga": 3.08, "In": 3.21, "O": -2.0, "Sn": 3.94}}, "run_times": ["r²SCAN+rVV10 relaxation, perturbation theory with a field and Allen–Feldman sums in our DFT code (101 atoms): 514 s on 16 vCPUs (AMD EPYC)."]}